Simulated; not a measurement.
{"formula": "MoH2Br8", "space_group": "C2/m", "property": "effective masses", "method": {"name": "r²SCAN+rVV10 without spin–orbit coupling or phonons, as the bare bands' conductivity masses, averaged over each edge's carriers at 300 K", "program": "The DFT code and BoltzTraP2 26.3.1", "known_error": "We have no test on crystals of molecules, whose masses depend strongly on the functional, and whose real carriers often hop as small polarons."}, "notes": ["A carrier's mass is the harmonic mean over directions.", "The distance to the next band is the least at one k-point, among the states within 0.1 eV of the edge.", "Coordinates of k are in the reciprocal axes of the conventional cell."], "caution": "Some of these results are doubtful; see the notes after them.", "structure": {"cell": {"a": 11.637, "b": 7.659, "c": 8.691, "beta": 131.51}, "sites": [["Mo", "2a", 0, 0, 0], ["H", "4i", 0.2912, 0, 0.5476], ["Br", "4i", -0.0283, 0, 0.6884], ["Br", "4i", 0.4565, 0, 0.6775], ["Br", "8j", 0.1975, 0.2266, 0.1541]], "relaxed_in": "r²SCAN+rVV10", "starting_structure": "a calculated one from the Alexandria database"}, "values": {"electron_mass_mₑ": 1.3, "electron_masses_by_direction_mₑ": {"at 9° from a": 0.86, "along b": 1.2, "at 9° from the normal to the ab plane": 2.6}, "electron_density_of_states_mass_mₑ": 2.4, "effective_density_of_conduction_states_at_300_K_per_cm3": 9.3e+19, "conduction_bottom_at": "zone-boundary point k = (0.5, 0.5, 0)", "distance_to_the_next_conduction_band_eV": 0.19, "hole_mass_mₑ": 2.6, "hole_masses_by_direction_mₑ": {"along b": 2.0, "at 14° from a": 2.6, "at 14° from the normal to the ab plane": 3.7}, "hole_density_of_states_mass_mₑ": 4.8, "effective_density_of_valence_states_at_300_K_per_cm3": 2.7e+20, "valence_top_at": "near k = (0, 0.17, 0)", "distance_to_the_next_valence_band_eV": 0.0}, "ground_state": {"method": "r²SCAN+rVV10", "program": "dft", "energy_above_hull_meV_per_atom": 28, "magnetic_order": "none"}, "notes_on_the_results": {"notes": ["With spin–orbit coupling the valence top is at Γ, so the holes' masses may differ from these.", "The remaining notes are on the crystal's structure and ground state.", "The crystal's relaxation moved far from the starting structure.", "In our tests on crystals of molecules, so narrow a gap in r²SCAN+rVV10 was typically 25 to 40% narrower than HSE06's."]}, "run_times": {"this_property": ["r²SCAN+rVV10 single point with band energies, 6 runs (11 atoms, 72 k-points): from 5 s (bands at 55 k-points) to 43 s (bands at 320 k-points) on 16 vCPUs (Intel Xeon), summing to 97 s.", "r²SCAN+rVV10 single point with band energies (11 atoms, 72 k-points, bands at 1 k-point): 12 s on 4 vCPUs (Intel Xeon).", "BoltzTraP2, band interpolation and Boltzmann transport (11 atoms, 7 bands, 653 irreducible k-points): 25 s on 4 vCPUs (Intel Xeon).", "Together these used 28 vCPU-minutes."]}}